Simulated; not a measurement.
{"formula": "EuAu5", "space_group": "P6/mmm", "property": "magnetic ground state among collinear orders", "method": {"name": "r²SCAN", "program": "dft", "known_error": "On compounds whose moments are Eu's in our tests, it told rightly whether a magnet has a net moment or is an antiferromagnet in 40 of 65, gave a net moment to 25 of the 51 antiferromagnets, and gave moments to all 6 that have no magnetic order. Its competing phases and elements may have used one too. Put on one zero, their energies agreed within 0.13 meV per atom in nine of ten, but about one magnetic run in fifty ended in another state."}, "notes": ["The moments are spins alone, and a site's is that within a sphere whose radius is about 0.4 of its atom's shortest bond.", "The values with spin–orbit coupling rest on a further run, with no atom moved and the spins started along c. All the others leave it out.", "The polarisation is averaged over about 0.1 eV.", "Eu's filled 4f levels lie too high, and can add states of one spin at the Fermi level, so the polarisation may be far too large.", "r²SCAN puts Eu's filled 4f levels too high, which narrows the gap of a compound of divalent Eu or closes it, and its volume can be 5% too small.", "r²SCAN can choose the wrong magnetic order in a metal."], "caution": "Some of these results are doubtful; see the notes after them.", "structure": {"cell": {"a": 5.6, "c": 4.642}, "sites": [["Eu", "1a", 0, 0, 0], ["Au", "2c", "1/3", "2/3", 0], ["Au", "3g", 0.5, 0, 0.5]], "relaxed_in": "r²SCAN", "starting_structure": "a measured one from the Crystallography Open Database"}, "values": {"magnetic_order": "ferromagnetic", "kind_of_order_is_decided_in_this_method": true, "net_moment_μB_per_formula_unit": 7.06, "magnetisation_T": 0.65, "site_moments_μB": {"Eu": 6.86}, "spin_polarisation_at_fermi_level_percent": 31, "with_spin_orbit": {"sizes_of_spin_moments_μB": {"Eu": 6.81}, "net_spin_moment_μB_per_formula_unit": 7.05}, "without_it_on_the_same_k_points": {"sizes_of_spin_moments_μB": {"Eu": 6.87}, "net_spin_moment_μB_per_formula_unit": 7.18}, "list_of_orders": [{"order": "parallel spins", "energy_meV_per_magnetic_atom": 0}, {"order": "spins opposed in all of the Eu–Eu pairs at 4.66 Å and none at 5.59 Å", "energy_meV_per_magnetic_atom": 7.1}, {"order": "spins opposed in none of the Eu–Eu pairs at 4.66 Å and 2/3 at 5.59 Å", "energy_meV_per_magnetic_atom": 7.2}, {"order": "spins opposed in all of the Eu–Eu pairs at 4.66 Å and 2/3 at 5.59 Å", "energy_meV_per_magnetic_atom": 8.2}]}, "measured": ["The measured magnetic order is ferromagnetic, at low temperature (quoted by Matsuda et al., Philosophical Magazine, 2020).", "The measured net moment is 7 μB per formula unit, at 2 K, by magnetisation measurements, on a single crystal (Matsuda et al., Philosophical Magazine, 2020).", "A real order can be non-collinear, or repeat over a longer distance than any of the few arrangements that are calculated.", "A measured moment includes the orbital part, which a calculation without spin–orbit coupling leaves out.", "Measured: net moment 1.17 μB/atom (at 2 K, by magnetisation measurements, on a single crystal).", "Measured: saturation moment per atom 1.167 μB (single crystal, 2 K, saturation magnetisation)."], "ground_state": {"method": "r²SCAN", "program": "dft", "energy_above_hull_meV_per_atom": 4}, "notes_on_the_results": {"notes": ["By their coarse meshes of k-points, the list's energies can be several meV off.", "This is the lowest state found from four collinear starts. The list's distances and energies, per Eu, are from rougher runs with fewer k-points, on the structure relaxed from parallel spins. With the two compared states relaxed and with the full k-points, the best other state lies 4.7 meV per Eu higher.", "Spin–orbit coupling takes the ground state's density of states at the Fermi level from 0.41 to 0.57 per eV per atom. So large a change may come from a sharp peak, and is then unreliable."]}}